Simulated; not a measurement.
{"formula": "CaMgCu2Ge2", "space_group": "P-3m1", "property": "orbital make-up of the electronic states", "method": {"name": "r²SCAN, with Löwdin's projections of the states", "program": "our DFT code", "known_error": "In our tests on 61 crystals, our DFT code and VASP agreed within 0.05 eV on a centre and 1 point on a share nine times in ten, but another choice of orbitals often changes a share by 10 to 60% of itself, and typically moves a centre by 0.1 eV, or by 0.3 for an early metal's d and 0.7 for a metal's p."}, "notes": ["Our DFT code projects the states on free atoms' orbitals, made orthogonal by Löwdin's method, and our own script averages over energy, so counts and shares are approximate.", "A shell's centre is the mean energy of the middle 80% of its filled states, over all its element's atoms, and its marks are the means around their 10% and 90% points. Its count includes its share of the bonds, so a formally empty shell has one too.", "Energies are from the Fermi level, and states are counted down to −12 eV, or −17 for Ge 4s and Ge 4p. A shell may have gaps between its marks, so its centre is a mean and needn't be a level. Weight in a distant band can pull a mark far out, and the centre too.", "Densities of states are of both spins, and are converged to about 5%, except beside narrow peaks and in dips. Those at the Fermi level are averaged over about 0.1 eV, so beside a steep edge they take in its tail.", "The rest of the states lies in shells that aren't named, such as most elements' outer s, or in no orbital, as between the atoms. Most metals' empty p shells aren't projected on, so their neighbours' counts and shares take in part of that weight.", "The empty d shell of Ca is projected on for the shares, and not for the counts.", "The d shell of Ca is wide enough to take in part of the neighbours' states, so its weight at the Fermi level can be too high."], "values": {"filled_shells": {"Cu 3d": {"electrons_per_atom": 9.7, "centre_eV": -3.49, "lower_mark_eV": -4.3, "upper_mark_eV": -2.6}, "Ge 4s": {"electrons_per_atom": 1.7, "centre_eV": -8.78, "lower_mark_eV": -10.3, "upper_mark_eV": -3.5}, "Ge 4p": {"electrons_per_atom": 3.9, "centre_eV": -2.83, "lower_mark_eV": -5.3, "upper_mark_eV": -0.5}}, "states_at_the_fermi_level_per_eV_per_atom": 0.33, "mean_states_per_eV_per_atom_in_ranges_from_the_fermi_level": {"−1.5 to 0 eV": 0.39, "−0.3 to 0 eV": 0.34, "0 to 0.3 eV": 0.35, "0 to 1.5 eV": 0.26}, "shares_at_the_fermi_level_percent": {"Ge 4p": 57, "Ca 3d": 19, "Cu 3d": 13, "Ge 4s": 2, "the rest": 10}, "states_at_the_fermi_level_per_eV_per_atom_of_its_element": {"Ca 3d": 0.38, "Cu 3d": 0.13, "Ge 4s": 0.018, "Ge 4p": 0.56}}, "structure": {"cell": {"a": 4.204, "c": 6.938}, "sites": [["Ca", "1a", 0, 0, 0], ["Mg", "1b", 0, 0, 0.5], ["Cu", "2d", "1/3", "2/3", 0.3177], ["Ge", "2d", "1/3", "2/3", 0.7212]], "relaxed_in": "r²SCAN", "starting_structure": "a calculated one from the Alexandria database"}, "ground_state": {"method": "r²SCAN", "program": "our DFT code", "energy_above_hull_meV_per_atom": 37, "magnetic_order": "none"}, "notes_on_the_results": {"notes": ["Within 1.5 eV of the Fermi level the density of states, per eV and atom and averaged over about 0.1 eV, is highest (0.46) at −1.45 eV. Within 1.5 eV of the Fermi level it is lowest (0.15) at +0.95 eV."]}, "run_times": {"this_property": ["Our DFT code, r²SCAN single point with density of states, 2 runs (6 atoms, 500 k-points, 3,240-point k-mesh for the density of states): 11 to 12 s each on 16 vCPUs (AMD EPYC).", "Of these, the runs added for the analysis of the shells (methods run: r²SCAN) used 2.9 vCPU-minutes.", "Of these, the runs added for the analysis of the Fermi level (methods run: r²SCAN) used 3.2 vCPU-minutes.", "A calculation may also rest on runs that weren't added for it."]}}